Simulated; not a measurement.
{"formula": "Na5H29I2O24", "space_group": "P-1", "property": "electric field gradients and quadrupole couplings", "method": {"name": "r²SCAN+rVV10", "program": "dft", "known_error": "In our tests on 74 crystals, 83 quadrupole couplings of various elements lay typically 10% from the measured ones, and within 25% four times in five, though small ones can be far off."}, "notes": ["The gradients are for atoms at rest. Vzz is the tensor's principal value of largest size. A coupling is the size of eQVzz/h, for the isotope's tabulated quadrupole moment Q (Stone, IAEA, INDC(NDS)-0833, 2021). A site's number counts its element's sites in the structure's order.", "Spin–orbit coupling is left out, which can move the gradients at and beside I. In our tests it moved some heavy elements' by next to nothing, and Bi's in Bi₂Se₃ by over half.", "Our tests had no ²H. Where water or a CH₃, NH₃ or NH₄ group turns, a measured coupling is an average, and can be far smaller.", "The remaining notes are on the crystal's structure and ground state.", "The gap in r²SCAN+rVV10 is typically 20 to 30% too narrow, by our tests."], "caution": "Some of these results are doubtful; see the notes after them.", "structure": {"cell": {"a": 8.915, "b": 8.98, "c": 8.599, "alpha": 122.31, "beta": 97.62, "gamma": 95.81}, "sites": [["Na", "1a", 0, 0, 0], ["Na", "2i", 0.1064, 0.6096, 0.8489], ["Na", "2i", 0.3761, 0.3617, 0.6279], ["H", "1c", 0, 0.5, 0], ["H", "2i", -0.0781, 0.6844, 0.6276], ["H", "2i", 0.0433, 0.8227, 0.2141], ["H", "2i", 0.1634, 0.1737, 0.6748], ["H", "2i", 0.0769, 0.8027, 0.646], ["H", "2i", 0.1595, 0.3569, 0.8569], ["H", "2i", 0.1792, 0.5763, 0.1767], ["H", "2i", 0.2038, 0.933, 0.2544], ["H", "2i", 0.2775, 0.3231, 0.2654], ["H", "2i", 0.2533, 0.0944, 0.9203], ["H", "2i", 0.3017, 0.5278, 0.4208], ["H", "2i", 0.3457, 0.0791, 0.0766], ["H", "2i", 0.3966, 0.7431, 0.8099], ["H", "2i", 0.4295, 0.7112, 0.9696], ["H", "2i", 0.4366, 0.7469, 0.2437], ["I", "2i", 0.4056, 0.9532, 0.616], ["O", "2i", 0.0278, 0.7447, 0.7003], ["O", "2i", 0.1445, 0.2941, 0.7169], ["O", "2i", 0.1142, 0.4708, 0.0634], ["O", "2i", 0.107, 0.8687, 0.1598], ["O", "2i", 0.2128, 0.981, 0.6527], ["O", "2i", 0.256, 0.1208, 0.0464], ["O", "2i", 0.2811, 0.4086, 0.4001], ["O", "2i", 0.3813, 0.0329, 0.437], ["O", "2i", 0.3578, 0.7199, 0.4112], ["O", "2i", 0.3667, 0.6562, 0.8423], ["O", "2i", 0.4799, 0.2178, 0.8027], ["O", "2i", 0.476, 0.914, 0.7935]], "relaxed_in": "r²SCAN+rVV10", "starting_structure": "a calculated one from the Materials Project"}, "values": {"sites": {"Na1": {"Vzz_1e21_V_per_m2": -0.87, "asymmetry": 0.55, "isotope": "23Na", "quadrupole_coupling_size_MHz": 2.19, "highest_NQR_line_MHz": 1.15}, "Na2": {"Vzz_1e21_V_per_m2": -1.13, "asymmetry": 0.79, "isotope": "23Na", "quadrupole_coupling_size_MHz": 2.84, "highest_NQR_line_MHz": 1.56}, "Na3": {"Vzz_1e21_V_per_m2": 0.91, "asymmetry": 0.68, "isotope": "23Na", "quadrupole_coupling_size_MHz": 2.28, "highest_NQR_line_MHz": 1.23}, "H1": {"Vzz_1e21_V_per_m2": 0.21, "asymmetry": 0.43, "isotope": "2H", "quadrupole_coupling_size_MHz": 0.015, "highest_NQR_line_MHz": 0.013}, "H2": {"Vzz_1e21_V_per_m2": 3.61, "asymmetry": 0.1, "isotope": "2H", "quadrupole_coupling_size_MHz": 0.249, "highest_NQR_line_MHz": 0.193}, "H3": {"Vzz_1e21_V_per_m2": 4.05, "asymmetry": 0.11, "isotope": "2H", "quadrupole_coupling_size_MHz": 0.28, "highest_NQR_line_MHz": 0.217}, "H4": {"Vzz_1e21_V_per_m2": 3.4, "asymmetry": 0.1, "isotope": "2H", "quadrupole_coupling_size_MHz": 0.235, "highest_NQR_line_MHz": 0.182}, "H5": {"Vzz_1e21_V_per_m2": 3.71, "asymmetry": 0.1, "isotope": "2H", "quadrupole_coupling_size_MHz": 0.256, "highest_NQR_line_MHz": 0.199}, "H6": {"Vzz_1e21_V_per_m2": 2.63, "asymmetry": 0.16, "isotope": "2H", "quadrupole_coupling_size_MHz": 0.182, "highest_NQR_line_MHz": 0.144}, "H7": {"Vzz_1e21_V_per_m2": 4.2, "asymmetry": 0.03, "isotope": "2H", "quadrupole_coupling_size_MHz": 0.29, "highest_NQR_line_MHz": 0.22}, "H8": {"Vzz_1e21_V_per_m2": 3.67, "asymmetry": 0.13, "isotope": "2H", "quadrupole_coupling_size_MHz": 0.254, "highest_NQR_line_MHz": 0.199}, "H9": {"Vzz_1e21_V_per_m2": 3.29, "asymmetry": 0.13, "isotope": "2H", "quadrupole_coupling_size_MHz": 0.227, "highest_NQR_line_MHz": 0.178}, "H10": {"Vzz_1e21_V_per_m2": 3.73, "asymmetry": 0.13, "isotope": "2H", "quadrupole_coupling_size_MHz": 0.258, "highest_NQR_line_MHz": 0.202}, "H11": {"Vzz_1e21_V_per_m2": 3.49, "asymmetry": 0.12, "isotope": "2H", "quadrupole_coupling_size_MHz": 0.241, "highest_NQR_line_MHz": 0.188}, "H12": {"Vzz_1e21_V_per_m2": 3.57, "asymmetry": 0.11, "isotope": "2H", "quadrupole_coupling_size_MHz": 0.247, "highest_NQR_line_MHz": 0.192}, "H13": {"Vzz_1e21_V_per_m2": 3.31, "asymmetry": 0.13, "isotope": "2H", "quadrupole_coupling_size_MHz": 0.229, "highest_NQR_line_MHz": 0.179}, "H14": {"Vzz_1e21_V_per_m2": 3.44, "asymmetry": 0.13, "isotope": "2H", "quadrupole_coupling_size_MHz": 0.238, "highest_NQR_line_MHz": 0.186}, "H15": {"Vzz_1e21_V_per_m2": 3.14, "asymmetry": 0.15, "isotope": "2H", "quadrupole_coupling_size_MHz": 0.217, "highest_NQR_line_MHz": 0.171}, "I": {"Vzz_1e21_V_per_m2": 10.2, "asymmetry": 0.43, "Vzz_axis": "at 64° to its shortest bond (to O)", "isotope": "127I", "quadrupole_coupling_size_MHz": 170, "highest_NQR_line_MHz": 49.2}, "O1": {"Vzz_1e21_V_per_m2": -13.5, "asymmetry": 0.87, "isotope": "17O", "quadrupole_coupling_size_MHz": 8.34, "highest_NQR_line_MHz": 2.25}, "O2": {"Vzz_1e21_V_per_m2": -12.1, "asymmetry": 0.86, "isotope": "17O", "quadrupole_coupling_size_MHz": 7.46, "highest_NQR_line_MHz": 2.02}, "O3": {"Vzz_1e21_V_per_m2": 12.1, "asymmetry": 0.43, "isotope": "17O", "quadrupole_coupling_size_MHz": 7.48, "highest_NQR_line_MHz": 2.17}, "O4": {"Vzz_1e21_V_per_m2": -14.5, "asymmetry": 0.79, "isotope": "17O", "quadrupole_coupling_size_MHz": 8.96, "highest_NQR_line_MHz": 2.45}, "O5": {"Vzz_1e21_V_per_m2": 16.5, "asymmetry": 0.07, "isotope": "17O", "quadrupole_coupling_size_MHz": 10.2, "highest_NQR_line_MHz": 3.06}, "O6": {"Vzz_1e21_V_per_m2": -13.6, "asymmetry": 0.84, "isotope": "17O", "quadrupole_coupling_size_MHz": 8.43, "highest_NQR_line_MHz": 2.29}, "O7": {"Vzz_1e21_V_per_m2": -12.8, "asymmetry": 0.81, "isotope": "17O", "quadrupole_coupling_size_MHz": 7.95, "highest_NQR_line_MHz": 2.17}, "O8": {"Vzz_1e21_V_per_m2": -13.3, "asymmetry": 0.7, "isotope": "17O", "quadrupole_coupling_size_MHz": 8.23, "highest_NQR_line_MHz": 2.29}, "O9": {"Vzz_1e21_V_per_m2": 16.1, "asymmetry": 0.14, "isotope": "17O", "quadrupole_coupling_size_MHz": 9.98, "highest_NQR_line_MHz": 2.98}, "O10": {"Vzz_1e21_V_per_m2": -12.6, "asymmetry": 0.84, "isotope": "17O", "quadrupole_coupling_size_MHz": 7.79, "highest_NQR_line_MHz": 2.11}, "O11": {"Vzz_1e21_V_per_m2": -13.6, "asymmetry": 0.76, "isotope": "17O", "quadrupole_coupling_size_MHz": 8.42, "highest_NQR_line_MHz": 2.32}, "O12": {"Vzz_1e21_V_per_m2": 17.0, "asymmetry": 0.13, "isotope": "17O", "quadrupole_coupling_size_MHz": 10.5, "highest_NQR_line_MHz": 3.14}}}, "ground_state": {"method": "r²SCAN+rVV10", "program": "dft", "energy_above_hull_meV_per_atom": 26, "magnetic_order": "none"}, "notes_on_the_results": {"notes": ["By Löwdin's projections, I's p orbital along the axis of Vzz holds 0.85 electrons, and the two across it 0.84 each on average. These counts move charge from anions to cations, so they compare only between sites with like neighbours, and to about 0.03 electron. In our tests an imbalance of under 0.2 electron followed the gradient poorly.", "Where the asymmetry is near 1, Vzz's sign and axis say little.", "The remaining notes are on the crystal's structure and ground state.", "The crystal's relaxation moved far from the starting structure."]}, "run_times": {"this_property": ["r²SCAN+rVV10 single point with electric field gradients (60 atoms, 100 k-points): 43 s on 16 vCPUs (AMD EPYC).", "r²SCAN+rVV10 single point (60 atoms, 100 k-points): 70 s on 16 vCPUs (AMD EPYC).", "Together these used 30 vCPU-minutes."]}}